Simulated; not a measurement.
{"formula": "ScZr2AuN", "space_group": "P4/mmm", "property": "Mössbauer parameters", "of": {"nucleus": "197Au"}, "method": {"name": "r²SCAN", "program": "dft", "known_error": "Those of linear gold(I) were 11 to 38% too small, and those of square-planar gold(III) up to 1.9 mm/s off, most of all where the measured one is near zero."}, "notes": ["Spin–orbit coupling is left out, which can move the gradients at and beside Au. In our tests it moved some heavy elements' by next to nothing, and Bi's in Bi₂Se₃ by over half.", "The line was fitted to shifts from −1.47 to +2.45 mm/s, so one outside that range may be further off."], "structure": {"cell": {"a": 4.438, "c": 4.38}, "sites": [["Sc", "1a", 0, 0, 0], ["Zr", "2e", 0, 0.5, 0.5], ["Au", "1c", 0.5, 0.5, 0], ["N", "1b", 0, 0, 0.5]], "relaxed_in": "r²SCAN", "starting_structure": "a calculated one from the Alexandria database"}, "values": {"sites": {"Au": {"isomer_shift_mm_per_s": null, "quadrupole_splitting_mm_per_s": -0.58, "Vzz_1e21_V_per_m2": -5.45, "asymmetry": 0, "Vzz_axis": "along c"}}}, "ground_state": {"method": "r²SCAN", "program": "dft", "energy_above_hull_meV_per_atom": 42, "magnetic_order": "none"}, "notes_on_the_results": {"notes": ["The parameters are for atoms at rest. Velocities are for the γ ray of 77.3 keV. The splitting has the sign of eQVzz, for the ground level's tabulated quadrupole moment Q of +547 mb (Stone, IAEA, INDC(NDS)-0833, 2021).", "At Au the isomer shift comes out as +4.05 mm/s.", "By Löwdin's projections in the DFT code, Au's d orbitals hold 9.51 electrons, and dxy + dx²−y² − (dxz + dyz)/2 − dz² is 0.00, with z along the axis of Vzz. These counts move charge from anions to cations, so they compare only between sites with like neighbours, and to about 0.03 electron. A positive imbalance makes Vzz more positive, but uneven p orbitals, which aren't counted, often outweigh it.", "The isomer shift is against a source in Pt, from the density at the nucleus by a straight line that is fitted to the measured shifts of 12 sites. It misses those by nearly a fifth of their range, so the shift isn't given as a value."]}, "run_times": {"this_property": ["r²SCAN single point with electric field gradients (5 atoms, 4,394 k-points): 59 s on 4 vCPUs (Intel Xeon).", "r²SCAN single point with electric field gradients on a coarser k-mesh as a check (5 atoms, 1,960 k-points): 20 s on 4 vCPUs (Intel Xeon).", "r²SCAN single point (5 atoms, 1,008 k-points): 20 s on 4 vCPUs (Intel Xeon).", "Together these used 6.6 vCPU-minutes."]}}